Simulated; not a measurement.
{"formula": "Fe2Rh3Pt3", "space_group": "Pmmm", "property": "magnetocrystalline anisotropy and orbital moments", "method": {"name": "r²SCAN with spin–orbit coupling, in the projected form, by second variation, summed by tetrahedra", "program": "dft", "known_error": "On 20 ferromagnetic metals in our tests, given their measured structures and orders, it had the measured easy direction for 16 and the anisotropy constant within a factor of two for 10, but another order can reverse its sign. r²SCAN has no unique form for spins that can tilt. On 60 random magnets with small cells, in the DFT code but with smearing, older PAW data and coarser k-meshes, the spin–orbit part in its multicollinear form, which we trust less, differed from the projected form's by a median of 21%, and had the other sign for 6. In the projected form, second variation came within 10% of self-consistent runs for 56 of the 58 of those that had both."}, "notes": ["The anisotropy field is 2K/M, the magnetic hardness is √(K/μ₀M²), and the bound on the energy product is for a coercivity as large as that field.", "With so heavy an element, second variation can be a third off a self-consistent result.", "The anisotropy is for 0 K, and includes the dipolar energy. We haven't tested the orbital moments against measurements.", "An element's sites are numbered as they come in the structure.", "The remaining notes are on the crystal's structure and ground state.", "r²SCAN can give a metal moments that are too large, or that the real one lacks, and can choose the wrong order."], "values": {"anisotropy_constant_MJ_per_m3": 1.35, "anisotropy_energy_meV_per_magnetic_atom": 0.48, "easy_axis": "b", "hard_axis": "c", "direction_is_clear_of_the_k_point_error": true, "anisotropy_field_T": 3.7, "magnetic_hardness_parameter": 1.43, "bound_on_the_energy_product_kJ_per_m3": 167, "spin_magnetisation_T": 0.91, "orbital_moments_μB": {"spins along b": {"Fe": 0.064, "Rh1": 0.043, "Rh2": 0.048, "Rh3": 0.029, "Pt1": 0.045, "Pt2": 0.03}, "spins along a": {"Fe": 0.066, "Rh1": 0.04, "Rh2": 0.042, "Rh3": 0.033, "Pt1": 0.052, "Pt2": 0.026}}}, "structure": {"cell": {"a": 3.833, "b": 3.856, "c": 7.612}, "sites": [["Fe", "2q", 0, 0, 0.2461], ["Rh", "1b", 0.5, 0, 0], ["Rh", "1d", 0.5, 0, 0.5], ["Rh", "1e", 0, 0.5, 0], ["Pt", "1g", 0, 0.5, 0.5], ["Pt", "2t", 0.5, 0.5, 0.2478]], "relaxed_in": "r²SCAN", "starting_structure": "a calculated one from the Alexandria database"}, "ground_state": {"method": "r²SCAN", "program": "dft", "energy_above_hull_meV_per_atom": 0, "magnetic_order": "ferromagnetic"}, "notes_on_the_results": {"notes": ["Spin–orbit coupling is added to the collinear state by second variation. In r²SCAN the spin moments within atomic spheres are Fe 3.47, Rh1 0.52, Rh2 0.48, Rh3 0.50, Pt1 0.25, Pt2 0.25 μB. The magnetic atoms are taken to be those of Fe.", "The easiest direction is b. Spins along a cost 0.48 meV per magnetic atom more, and along c, the hardest, 0.63. The barrier between the first two is K = 1.35 MJ/m³, to within about 0.06 from the k-points and how they are summed.", "In meV per magnetic atom, the energy along a less that along b is made of +0.51 from spin–orbit coupling in second variation with smearing, −0.03 from removing the smearing and −0.01 from the dipolar fields between the atoms (without a sample's shape). Half the change in each element's spin–orbit energy is Fe −0.11, Rh −0.20, Pt +0.82. That splits what two elements cause together equally between them, and would add up to the first part if second order were exact.", "Orbital moments are means over a site's atoms, projected on orthogonalised (Löwdin) atomic orbitals, in second variation, and positive where parallel to the atom's spin.", "The dipolar part is summed over the spin density of the run without spin–orbit coupling. It leaves out each atom's field on itself, taking an atom to be all the points that lie nearest to it.", "In its projected form, r²SCAN sees the spin density only along the direction that is being tested, so a tilt of the spins away from that direction has no exchange field.", "The finest k-mesh has 13,230 points. The directions' energies are summed on it by tetrahedra, which have no smearing but converge more slowly with the k-mesh. The density, the spin and orbital moments and the elements' shares have a Gaussian smearing of 0.1 eV. The PAW data and the cutoff, of 627 eV, are the defaults of the DFT code."]}, "run_times": {"this_property": ["r²SCAN single point (8 atoms, 490 k-points, spin-polarised): 38 s on 8 vCPUs (Intel Xeon).", "NumPy and SciPy, dipolar sum over the spin density: 4 s on 8 vCPUs (Intel Xeon).", "r²SCAN single point with force-theorem magnetic anisotropy, continued from the converged state, 2 runs (8 atoms, 490 k-points, spin-polarised): 6.5 min (3,920-point k-mesh for the non-self-consistent bands) and 14 min (13,230-point k-mesh for the non-self-consistent bands) on 8 vCPUs (Intel Xeon).", "Together these used 2.9 vCPU-hours."]}}